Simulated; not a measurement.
{"what": "The passage of one Ca atom through monolayer 1H-TaS₂ with two S vacancies, one in each face and as close as they can be.", "series": ["Metals through monolayer 1H-TaS₂ with two S vacancies, one in each face and as close as they can be (the metal changes)", "Ca through openings in monolayer 1H-TaS₂ (the opening changes)", "Ca through sheets with two chalcogen vacancies, one in each face and as close as they can be (the sheet changes)"], "method": "Plane-wave PAW DFT in our DFT code, with a smooth cutoff about 330 eV, Gaussian smearing of 0.1 eV, a dipole correction and a search for lower electronic states at each minimum and top. Structures, and every value that names no other method, are from rev-vdW-DF2 on a shifted 2×2 k-mesh, at its own lattice constant. The values of r²SCAN+rVV10, RPBE are single points at those structures, and not their own minima or saddles. RPBE has no dispersion. In our tests r²SCAN+rVV10 made cells of this sheet magnetic with no guest, which is probably false and makes that method's values noisy. Each value under energies includes the change that rev-vdW-DF2 gave on a shifted 4×4 k-mesh. The periodic cell is neutral, with one guest, and the sheet free-standing, with no substrate, metal film or field. Energies are static, with no zero-point or thermal terms, and with collinear spin and no spin–orbit coupling.", "search": "The learned potential PET-MAD-S 1.6 proposed the structures: it dropped the atom on up to ten spots of each face (or of one, where they're alike) and put it at 16 random places in the sheet, all within 2.5 Å of the defect's middle, and relaxed 8 ways through, of which 1 had its minima relaxed in DFT. The minima and tops given here were then relaxed in rev-vdW-DF2, with every atom free and the cell fixed, the tops by a climbing elastic band. The atom was also dropped into the widest channel in rev-vdW-DF2 itself. The path is the lowest over all those hops, which may be joined through copies by symmetry. Hops that looked far lower than the highest weren't climbed. No path was tried on which the atom stays behind in place of one of the sheet's, so a lower route may exist.", "lab_check": "The barriers are unchecked, as we found no measured one for a metal's passage through a known opening. Against related measurements, mostly on supported sheets or bulk crystals, r²SCAN+rVV10 missed two of our marks. Taking a top under the free atom's energy plus 0.3 eV as passable, it gave 4 of 5 reported outcomes (3 of them inferred with DFT's help), but not the only one that was blocked, Au at bilayer silica. For K on graphene it gave a binding 46% (0.46 eV) stronger, and a height just over 7% lower, than those on graphite, against marks of 25% and 7%. It met our marks on 6 bond lengths in graphene's holes (1.2% off on average; 4 are EXAFS fits of N-doped carbon powders) and on adatoms' sites and magnetism (5 of 6 right, but not Co's site).", "known_errors": "The search can miss a lower path or minimum. A second one, with other random starts and twice the effort, moved 5 of 58 random cases' barriers by over 0.1 eV: one down by 0.4 eV (53%), and four up by 8 to 14%. Another learned potential led DFT to a barrier over 0.1 eV lower in 2 of 27 (by 4 to 5%), and to such a deeper minimum in 1 of 28 (by 7% of its binding). Cells about twice as large moved 10 barriers by 0.05 eV on average (1.5% of their mean, but 45% of the smallest), and their binding energies by up to 7%, though the cases that depend most on the k-mesh weren't among them. In 4 cases VASP, on the same structures, differed by up to 0.02 eV in the barrier (at most 8%) and up to 0.13 eV in the binding energy (29% of that one).", "definitions": "A minimum counts if the guest has pulled none of the sheet's atoms from its place and lies within 3.3 Å of the defect's axis, or else only where no other was found. A landing is the lowest such one that an atom dropped from that side relaxed into, which can lie within the sheet, or at which the proposed paths stopped at over 2.1 Å from the middle on that side, if the way from there has the same top. A barrier is the path's top over that landing, so it leaves out the energy to get away again afterwards. The binding energy is the free atom's and the empty sheet's, less that of the deepest minimum that counts, which needn't lie on the path. A height is over the sheet's middle plane, as that lies about the atom. The solid metal is fcc Ca.", "empty_sheet": {"cell": "Ta16S30", "unstrained_lattice_constant_A": 3.325, "faces_are_alike": true, "widest_straight_channel_radius_to_the_nuclei_A": 1.89, "cell_moment_muB": {"rev-vdW-DF2": 0.0, "r²SCAN+rVV10": 0.42, "RPBE": 0.0}, "work_function_of_the_upper_face_eV": 5.96, "about": "This is the lowest form that was found from starts near the plain cut. One whose atoms have hopped to other sites could be lower.", "largest_move_as_the_opening_relaxed_A": 0.08}, "free_atom_moment_muB": {"rev-vdW-DF2": 0.0, "r²SCAN+rVV10": 0.0, "RPBE": 0.0}, "outcome": "A trap lies on the path, out of which the atom has to climb about 3.6 eV in rev-vdW-DF2, more than the barrier from above.", "energies": {"barrier_from_above_eV": {"rev-vdW-DF2": 3.12, "r²SCAN+rVV10": 3.28, "RPBE": 3.19}, "binding_energy_eV": {"rev-vdW-DF2": 4.36, "r²SCAN+rVV10": 4.85, "RPBE": 3.84}, "top_over_the_free_atom_eV": {"rev-vdW-DF2": -1.24, "r²SCAN+rVV10": -1.57, "RPBE": -0.65}, "deepest_minimum_over_the_solid_metal_eV": {"rev-vdW-DF2": -2.49}, "top_over_the_solid_metal_eV": {"rev-vdW-DF2": 0.63}, "deepest_minimum_over_an_adatom_on_the_perfect_sheet_eV": {"rev-vdW-DF2": 0.45, "r²SCAN+rVV10": 0.14, "RPBE": 0.34}, "top_over_an_adatom_on_the_perfect_sheet_eV": {"rev-vdW-DF2": 3.57, "r²SCAN+rVV10": 3.42, "RPBE": 3.53}}, "agreement": {"barrier_from_above": "The 3 functionals span 0.16 eV (5% of rev-vdW-DF2's value), and agree on the sign.", "binding_energy": "The 3 functionals span 1.01 eV (23% of rev-vdW-DF2's value), and agree on the sign.", "top_over_the_free_atom": "The 3 functionals span 0.92 eV (74% of rev-vdW-DF2's value), and agree on the sign."}, "landing_from_above": {"height_A": 2.73, "nearest_neighbours_A": {"S": [2.7, 2.71], "Ta": [3.2, 3.23]}, "guest_hirshfeld_moment_muB": 0.03, "guest_bader_charge_e": 1.41, "largest_move_of_a_sheet_atom_A": 0.16, "cell_moment_muB": {"rev-vdW-DF2": 0.86, "r²SCAN+rVV10": 0.18, "RPBE": 1.09}, "work_function_of_the_upper_face_eV": 4.87}, "top_of_the_path": {"height_A": -0.08, "nearest_neighbours_A": {"S": [2.66, 2.68, 2.79], "Ta": [3.11, 3.17, 3.28, 3.32]}, "guest_hirshfeld_moment_muB": 0.0, "guest_bader_charge_e": 1.32, "sheet_bonds_opened": ["S–Ta from 2.43 to 4.19 Å", "S–Ta from 2.48 to 3.08 Å", "S–Ta from 2.52 to 4.68 Å"], "sheet_bonds_made": ["S–Ta from 5.36 to 2.67 Å", "S–Ta from 4.17 to 2.42 Å"], "largest_move_of_a_sheet_atom_A": 2.69, "cell_moment_muB": {"rev-vdW-DF2": 0.0, "r²SCAN+rVV10": 0.3, "RPBE": 0.0}, "work_function_of_the_upper_face_eV": 5.65, "energy_of_bending_the_sheet_alone_eV": 3.18}, "lower_minimum_with_an_atom_of_the_sheet_out_of_its_place": {"under_the_deepest_that_counts_eV": 0.42, "height_A": 2.75, "from_the_axis_A": 0.82, "nearest_neighbours_A": {"S": [2.67, 2.96], "Ta": [3.1, 3.35]}, "sheet_bonds_opened": ["S–Ta from 2.52 to 5.76 Å", "S–Ta from 2.49 to 4.40 Å"], "sheet_bonds_made": ["S–Ta from 4.12 to 2.49 Å", "S–Ta from 5.20 to 2.47 Å"]}, "path": {"about": "From above to below, in rev-vdW-DF2, without the finer mesh. Energies count from the landing from above, and the images' include the smearing's entropy.", "steps": [{"minimum_eV": 0.0, "height_A": 2.73, "nearest_neighbours_A": {"S": [2.7, 2.71], "Ta": [3.2, 3.23]}}, {"hop": "climbed", "top_eV": 2.06, "images_height_A": [2.73, 2.72, 2.76, 1.97, 2.29, 2.2, 2.2], "images_eV": [0.0, 0.05, -0.32, 0.02, 1.74, 2.08, 2.08], "images_cell_moment_muB": [0.9, 1.1, 0.0, 0.0, 0.0, 0.0, 0.0], "its_dips_relaxed": [{"minimum_eV": -0.42, "height_A": 2.75, "nearest_neighbours_A": {"S": [2.67, 2.96], "Ta": [3.1, 3.35]}}]}, {"minimum_eV": 2.06, "height_A": 2.2, "nearest_neighbours_A": {"S": [2.65, 2.84], "Ta": [3.33, 3.51]}}, {"hop": "climbed", "top_eV": 3.14, "images_height_A": [2.2, 1.83, 1.14, 0.58, -0.08, -0.69, -1.18, -1.8, -2.18], "images_eV": [2.08, 2.17, 2.58, 3.0, 3.16, 3.01, 2.82, 2.54, 2.4], "images_cell_moment_muB": [0, 0, 0, 0, 0, 0, 0, 0, 0]}, {"minimum_eV": 2.38, "height_A": -2.18, "nearest_neighbours_A": {"S": [2.78, 2.89, 2.96], "Ta": [3.38, 3.44, 3.48]}}, {"hop": "climbed", "top_eV": 2.44, "images_height_A": [-2.18, -2.24, -2.32, -2.44, -2.59, -2.73, -2.74, -2.75, -2.73], "images_eV": [2.4, 2.46, 2.0, 1.88, 1.5, 0.59, 0.01, 0.08, 0.0], "images_cell_moment_muB": [0.0, 0.0, 0.0, 0.0, 0.0, 0.1, 1.0, 1.0, 0.9], "its_dips_relaxed": [{"minimum_eV": 0.01, "height_A": -2.74, "nearest_neighbours_A": {"S": [2.7, 2.7], "Ta": [3.22, 3.22]}}]}, {"minimum_eV": 0.0, "height_A": -2.73, "nearest_neighbours_A": {"S": [2.7, 2.71], "Ta": [3.2, 3.23]}}], "crosses_this_far_from_the_axis_A": 1.2}, "structures": {"about": "Cartesian positions in Å, from rev-vdW-DF2, of the guest and of 24 of the sheet's atoms about its way.", "cell": [[13.302, 0.0, 0.0], [-6.651, 11.52, 0.0], [0.0, 0.0, 17.0]], "empty": ["Ta -1.70 0.98 0.00", "S -1.63 2.81 1.59", "S -1.63 2.81 -1.59", "Ta 1.66 -4.81 0.00", "Ta 0.00 -1.87 0.00", "S 1.60 -2.83 1.56", "S 1.60 -2.83 -1.56", "Ta 1.62 0.94 0.00", "S 3.25 0.03 1.56", "S 3.25 0.03 -1.56", "Ta -0.02 3.83 0.00", "S 1.65 2.81 1.55", "S 1.65 2.81 -1.55", "Ta 3.28 -1.90 0.00", "Ta 4.99 0.97 0.00", "Ta -4.94 0.92 0.00", "S -3.25 0.01 1.59", "S -3.25 0.01 -1.59", "Ta -1.70 -4.82 0.00", "S -0.01 -5.74 1.56", "S -0.01 -5.74 -1.56", "Ta -3.33 -1.90 0.00", "S -1.61 -2.83 1.55", "S -1.61 -2.83 -1.55"], "landing_from_above": ["Ca -0.81 -0.51 2.69", "Ta -1.58 0.93 -0.10", "S -1.59 2.75 1.56", "S -1.65 2.83 -1.59", "Ta 1.66 -4.79 0.02", "Ta 0.01 -1.81 -0.12", "S 1.57 -2.75 1.54", "S 1.63 -2.86 -1.59", "Ta 1.55 0.90 -0.04", "S 3.21 0.02 1.55", "S 3.26 0.03 -1.57", "Ta -0.01 3.82 -0.01", "S 1.62 2.78 1.54", "S 1.65 2.82 -1.55", "Ta 3.29 -1.89 -0.02", "Ta 4.99 0.95 0.02", "Ta -4.96 0.92 0.01", "S -3.23 0.02 1.58", "S -3.27 0.02 -1.58", "Ta -1.68 -4.84 0.00", "S 0.01 -5.73 1.59", "S 0.01 -5.75 -1.54", "Ta -3.32 -1.89 -0.02", "S -1.61 -2.82 1.54", "S -1.64 -2.86 -1.56"], "top_of_the_path": ["Ca 0.23 -1.20 -0.27", "Ta -1.79 1.37 -0.01", "S -1.56 2.96 1.71", "S -1.56 3.07 -1.61", "Ta 1.80 -4.84 0.17", "Ta -1.02 -3.81 -1.55", "S 1.62 -2.80 1.54", "S 1.30 -3.14 -1.74", "Ta 1.93 1.37 0.20", "S 3.23 -0.02 1.73", "S 3.06 -0.08 -1.41", "Ta 0.06 4.01 0.09", "S 1.66 3.05 1.82", "S 1.75 3.04 -1.50", "Ta 3.43 -1.99 0.17", "Ta 4.96 0.97 0.13", "Ta -4.95 0.97 0.03", "S -3.08 -0.13 1.37", "S -3.25 0.34 -1.73", "Ta -1.52 -5.33 0.72", "S 0.32 -5.90 2.00", "S 0.08 -5.95 -1.26", "Ta -3.45 -1.78 -0.54", "S -1.61 -2.93 0.62", "S -2.21 -2.27 -2.75"]}, "run_times": ["relaxation with rev-vdW-DF2 in our DFT code (3 atoms): 9 s on 8 vCPUs (AMD EPYC).", "starting structures, relaxed by the learned potential PET-MAD-S 1.6 (46 atoms): 27 s on 4 vCPUs (AMD EPYC).", "rev-vdW-DF2 relaxations in our DFT code, with searches for lower electronic states, 23 runs (46 to 47 atoms): 79 to 350 s each on 16 vCPUs (AMD EPYC).", "a search for resting places and paths, by the learned potential PET-MAD-S 1.6 (47 atoms): 445 s on 8 vCPUs (Intel Xeon).", "rev-vdW-DF2 climbing elastic band in our DFT code, with a search for lower electronic states at its top, 3 runs (47 atoms): 356 to 1,066 s each on 16 vCPUs (AMD EPYC).", "single points in our DFT code, with searches for lower electronic states, by rev-vdW-DF2, r²SCAN+rVV10, RPBE, 4 runs (1 to 47 atoms): 41 to 1,353 s each on 16 vCPUs (AMD EPYC).", "single points in our DFT code, with searches for lower electronic states, by rev-vdW-DF2 (46 atoms): 74 s on 16 vCPUs (AMD EPYC).", "rev-vdW-DF2 relaxation of the solid metal in our DFT code (1 atoms): 17 s on 8 vCPUs (AMD EPYC)."]}